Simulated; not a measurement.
{"formula": "Y2CoAuAl4", "space_group": "Amm2", "property": "optical response and colour of a metal", "method": {"name": "r²SCAN", "program": "dft", "known_error": "In our tests on 21 metals, its reflectance near 633 nm missed the measured one by 4 percentage points in the median, but by 19 to 28 in copper, TiN and AuAl₂, and in an earlier test by 38 in VN."}, "notes": ["The spectrum is that of independent particles, without local fields or spin–orbit coupling. The free electrons' damping isn't calculated, but taken as 0.1 eV. The transitions between bands are smeared by 0.1 eV, and their lifetimes, which would smooth peaks and dips, are left out.", "A reflectance is a flat surface's at normal incidence, and the colour is that of its mirror reflection in daylight. They and ε are means over polarisations. The film is free-standing and has that mean ε, and the sunlight is AM1.5G. The sphere is far smaller than the wavelength, and a value for a range is a mean over photon energy.", "The lowest plasmon is taken as the first energy at which ε₁ rises through zero with an ε₂ under 2, or under 5 if that zero is sharp. The strongest peak of energy loss can lie far higher. Over 8 eV ε₁ often grazes zero, so the plasmon can be many eV wide, and another zero could have counted. Its energy hasn't been tested against measurement.", "The remaining notes are on the crystal's structure and ground state.", "r²SCAN puts the magnetic metals Cr, Fe and Co too low in energy beside many of their compounds, so one that has been made can seem unstable, most of all where that element is among its competing phases."], "structure": {"cell": {"a": 6.981, "b": 4.146, "c": 10.359}, "sites": [["Y", "2a", 0, 0, 0], ["Y", "2b", 0.5, 0, 0.1265], ["Co", "2a", 0, 0, 0.2717], ["Au", "2b", 0.5, 0, 0.8455], ["Al", "4c", 0.1833, 0, 0.7144], ["Al", "4c", 0.2889, 0, 0.4037]], "relaxed_in": "r²SCAN", "starting_structure": "a calculated one from the Open Quantum Materials Database"}, "values": {"unscreened_plasma_energy_of_free_electrons_eV": 3.61, "least_unscreened_plasma_energy_over_polarisations_eV": 2.48, "polarisation_of_plasmon_and_onset": "along b", "lowest_plasmon_eV": 14.9, "interband_onset_eV": null, "reflectance_percent": {"450 nm": 53, "550 nm": 53, "633 nm": 56, "650 nm": 56}, "permittivity_at_633_nm": {"ε1": 0.57, "ε2": 24}, "interband_ε2": {"0.5 eV": 35, "0.75 eV": 24, "1 eV": 17, "1.25 eV": 22, "1.5 eV": 29, "2 eV": 23, "3 eV": 12, "5 eV": 8.9}, "colour_CIELAB": {"L*": 78, "a*": 3, "b*": 2, "C*": 3}, "sunlight_absorbed_by_an_opaque_piece_percent": 45, "daylight_through_a_10_nm_film_percent": 23, "width_of_hyperbolic_range_eV": 0.0, "absorption_of_a_small_sphere_in_water_um2_per_um3": {"400 to 700 nm": 16, "700 to 1350 nm": 4.7}, "mean_interband_ε2_from_800_to_2500_nm": 24}, "ground_state": {"method": "r²SCAN", "program": "dft", "energy_above_hull_meV_per_atom": 74, "magnetic_order": "none"}, "notes_on_the_results": {"notes": ["The free electrons' plasma energy is 3.61 eV (2.5 along a, 4.6 along b and 3.5 along c). The plasmon is given for light polarised along b, where the crystal conducts best. That polarisation's ε₁ first rises through zero at 1.13 eV, but with an ε₂ of 14 that is too damped to count as a plasmon. The lowest zero that is sharp, or has little loss, is the plasmon at 14.90 eV.", "Up to 8 eV, the mean ε₂ of the transitions between bands has a local peak of 29 at 1.5 eV. For light polarised along b, the ε₂ of the transitions between bands is already over 1 at 0.3 eV, the lowest energy that is looked at, so no onset is given. A clear window, in which it stays under 1 just above the plasmon, is looked for only where the plasmon lies under 5 eV.", "At 633 nm, by axis, ε is 1.5 + 26i along a, −2.6 + 21i along b and 2.7 + 24i along c. Depending on the polarisation, it reflects 57% along a, 57% along b and 55% along c, a contrast of 2 points.", "The absorption of a small sphere of it in water has no strong, clear peak between 0.5 and 5 eV, but rises to 57 μm² per μm³ by 5 eV. The sphere's plasmon needs ε₁ near −3.5 and a small ε₂.", "From 2.76 eV to 4.57 eV, ε₁ is negative for one polarisation and positive for another, and that is the widest of several such stretches. But to count as hyperbolic it has to be larger in size than ε₂ in both, and no such range is 0.05 eV wide. Within that stretch it comes nearest at 3.08 eV, where ε is −4.0 + 13i along a, 2.7 + 9.9i along b and −2.1 + 13i along c."]}, "run_times": {"this_property": ["r²SCAN single point with independent-particle optics (8 atoms, 480 k-points, 240-point k-mesh for the optics, 95 bands, k·p interpolation between the k-points): 95 s on 4 vCPUs (AMD EPYC)."]}}